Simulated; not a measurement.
{"material": "amorphous B₁O₀.₉₁N₀.₃₉ on Si", "family": "amorphous insulators on silicon, germanium and other cubic channels", "design": {"channel": "Si", "host": "B", "guest": null, "share": 0.2, "nitrogen": 0.3}, "what": "one periodic stack of amorphous B₁O₀.₉₁N₀.₃₉ and Si(001), with two interfaces", "formula": "B69N31O73Si88", "method": "A stack is periodic, with two abrupt interfaces on Si(001), and has no native oxide, interlayer, hydrogen or fixed charge. The insulator has just enough extra anions to take the electrons of the faces' cut bonds. The insulator was melted and quenched between the faces by the learned potential PET-MAD, with every mass set to 25 u, under restraints that keep the channel whole, its back bonds free of anions, the anions apart and the film unpolarised. Then r²SCAN relaxed it for up to about eight steps at one k-point, with the channel's inner planes held, and lined up the two sides by the potentials at their atoms. The insulator's edges are medians over 6 cells of the glass alone, which PET-MAD quenched and r²SCAN relaxed. They are from PBE0 with 1/ε∞ of exact exchange, in one snapshot of PET-MAD's zero-point and 300 K vibrations. The channel's edges are HSE06's at r²SCAN's lattice, with the valence edge raised as spin–orbit coupling raises r²SCAN's. The code is our DFT code, but for the channel's lattice and spin–orbit shift and the glass's ε∞, which are VASP's.", "check_against_measurements": {"summary": "This method failed its check, against internal photoemission from one group on 12 channels and photoemission from seven groups on silicon. Between channels, a change in the insulator's conduction edge over the channel's valence edge was 0.68 eV off (root mean square), where 0.5 was allowed and predicting no change gives 0.70. A change of insulator was 0.69 eV off for electrons, against 0.64, and 0.87 for holes, against 0.92. Without silica, both were about twice as far off as predicting no change. Against internal photoemission, the conduction edges of insulators other than silica lay 0.5 eV too low on silicon, on average, and 0.5 eV too high on germanium. Barriers for holes were 0.7 eV too high on average, and Al₂O₃'s and HfO₂'s on silicon 0.9 to 2.3 eV too high. Nine of the alloy channels weren't compared, SiGe among them. The channel's gap, which the barrier for electrons subtracts, is unchecked, as are the density, the permittivity and the bonds.", "properties": {}}, "caveats": ["The potential feels no long-range field, and it sets where the ions near the interface end up, and so the interface's dipole. Melting eight pairs again in r²SCAN moved their mean barriers by up to 0.7 eV, and the standard errors leave that out.", "A stack has a gap if r²SCAN gives it over 0.3 eV at its one k-point. The others are averaged in, and the mean is unsound if they are the majority.", "By our own rule, a cell is partly crystallised if its cations' strongest Bragg peak is over half a perfect crystal's. Glassy ones have 0.15 to 0.4 of it, and some lie between.", "The hybrid's gaps of these glasses can miss those of real films by about 2 eV either way. Silica's is 9.9 eV against a measured 8.9 (Afanas'ev and Stesmans, 2000)."], "this_stack": {"electron_barrier_ev": 4.51, "hole_barrier_ev": 2.481, "r2scan_gap_at_one_k_point_ev": 0.05}, "mean_of_all_stacks": {"electron_barrier_ev": 3.81, "hole_barrier_ev": 3.181, "percent_with_a_gap": 50.0}, "partly_crystallised": false, "strongest_bragg_peak_of_the_cations": 0.13, "mean_atom_of_the_channel_faces": {"bonds_to_insulator_anions": 1.938, "bonds_to_insulator_cations": 0.062, "bonds_along_the_face": 0.125, "share_with_under_four_bonds": 0.0}, "largest_force_left_ev_angstrom": 0.081, "quench_ps": 13.8, "structure_from_learned_potential": {"lattice_angstrom": [[10.88, 0.0, 0.0], [0.0, 10.88, 0.0], [0.0, 0.0, 35.652]], "sites_fractional": [["Si", 0.9708, 0.9877, 0.3768], ["Si", 0.2815, 0.2717, 0.3843], ["Si", 0.0259, 0.5288, 0.3822], ["Si", 0.24, 0.729, 0.3754], ["Si", 0.5566, 0.0572, 0.3787], ["Si", 0.7043, 0.2179, 0.3716], ["Si", 0.4803, 0.4871, 0.387], ["Si", 0.7731, 0.7785, 0.3851], ["Si", 0.1273, 0.3728, 0.3469], ["Si", 0.3833, 0.1301, 0.3448], ["Si", 0.1234, 0.8774, 0.3432], ["Si", 0.3792, 0.6152, 0.3397], ["Si", 0.6117, 0.3783, 0.3398], ["Si", 0.8652, 0.1237, 0.339], ["Si", 0.6292, 0.8805, 0.3454], ["Si", 0.8725, 0.6285, 0.3464], ["Si", 0.0017, 0.2516, 0.3063], ["Si", 0.2528, 0.003, 0.3068], ["Si", 0.9983, 0.7494, 0.3056], ["Si", 0.2464, 0.4945, 0.3046], ["Si", 0.4967, 0.2491, 0.3027], ["Si", 0.7457, 0.9961, 0.3028], ["Si", 0.5033, 0.7522, 0.3062], ["Si", 0.7494, 0.5022, 0.3064], ["Si", 0.125, 0.125, 0.267], ["Si", 0.375, 0.375, 0.267], ["Si", 0.125, 0.625, 0.267], ["Si", 0.375, 0.875, 0.267], ["Si", 0.625, 0.125, 0.267], ["Si", 0.875, 0.375, 0.267], ["Si", 0.625, 0.625, 0.267], ["Si", 0.875, 0.875, 0.267], ["Si", 0.0, 0.0, 0.2289], ["Si", 0.25, 0.25, 0.2289], ["Si", 0.0, 0.5, 0.2289], ["Si", 0.25, 0.75, 0.2289], ["Si", 0.5, 0.0, 0.2289], ["Si", 0.75, 0.25, 0.2289], ["Si", 0.5, 0.5, 0.2289], ["Si", 0.75, 0.75, 0.2289], ["Si", 0.125, 0.375, 0.1907], ["Si", 0.375, 0.125, 0.1907], ["Si", 0.125, 0.875, 0.1907], ["Si", 0.375, 0.625, 0.1907], ["Si", 0.625, 0.375, 0.1907], ["Si", 0.875, 0.125, 0.1907], ["Si", 0.625, 0.875, 0.1907], ["Si", 0.875, 0.625, 0.1907], ["Si", 0.0, 0.25, 0.1526], ["Si", 0.25, 0.0, 0.1526], ["Si", 0.0, 0.75, 0.1526], ["Si", 0.25, 0.5, 0.1526], ["Si", 0.5, 0.25, 0.1526], ["Si", 0.75, 0.0, 0.1526], ["Si", 0.5, 0.75, 0.1526], ["Si", 0.75, 0.5, 0.1526], ["Si", 0.125, 0.125, 0.1144], ["Si", 0.375, 0.375, 0.1144], ["Si", 0.125, 0.625, 0.1144], ["Si", 0.375, 0.875, 0.1144], ["Si", 0.625, 0.125, 0.1144], ["Si", 0.875, 0.375, 0.1144], ["Si", 0.625, 0.625, 0.1144], ["Si", 0.875, 0.875, 0.1144], ["Si", 0.0133, 0.9944, 0.0753], ["Si", 0.2484, 0.2473, 0.0753], ["Si", 0.0103, 0.4953, 0.0756], ["Si", 0.2597, 0.7469, 0.0719], ["Si", 0.5057, 0.9903, 0.0749], ["Si", 0.7493, 0.2487, 0.0802], ["Si", 0.4975, 0.5025, 0.0778], ["Si", 0.7552, 0.7485, 0.0756], ["Si", 0.1243, 0.3676, 0.0338], ["Si", 0.3816, 0.1218, 0.0397], ["Si", 0.147, 0.8801, 0.0314], ["Si", 0.3906, 0.6164, 0.0325], ["Si", 0.6312, 0.3793, 0.0447], ["Si", 0.8743, 0.1253, 0.045], ["Si", 0.6305, 0.8641, 0.0341], ["Si", 0.8926, 0.6272, 0.0391], ["Si", 0.9519, 0.2695, 0.0034], ["Si", 0.28, 0.0162, 0.9914], ["Si", 0.9917, 0.7726, 0.9983], ["Si", 0.2833, 0.4599, 0.9967], ["Si", 0.4976, 0.2667, 0.0082], ["Si", 0.7813, 0.9854, 0.0048], ["Si", 0.5624, 0.697, 0.9945], ["Si", 0.7649, 0.4928, 0.008], ["B", 0.62, 0.8218, 0.4445], ["O", 0.7823, 0.0592, 0.9644], ["N", 0.9191, 0.6885, 0.5762], ["O", 0.9293, 0.666, 0.7234], ["B", 0.0331, 0.7008, 0.9137], ["O", 0.3076, 0.769, 0.6175], ["N", 0.8594, 0.8601, 0.6188], ["O", 0.3956, 0.3615, 0.9913], ["B", 0.0297, 0.2106, 0.8187], ["B", 0.7525, 0.1386, 0.5109], ["B", 0.8277, 0.7393, 0.5992], ["N", 0.0185, 0.7705, 0.9486], ["B", 0.4993, 0.6447, 0.9259], ["O", 0.9998, 0.3316, 0.6459], ["B", 0.2074, 0.7002, 0.8737], ["O", 0.3784, 0.2175, 0.5129], ["N", 0.8024, 0.7724, 0.768], ["B", 0.6399, 0.0382, 0.4538], ["O", 0.0637, 0.6675, 0.461], ["B", 0.4824, 0.4895, 0.5486], ["B", 0.3632, 0.0609, 0.9236], ["O", 0.3893, 0.4194, 0.6818], ["B", 0.8633, 0.1561, 0.5484], ["B", 0.3862, 0.6788, 0.63], ["N", 0.1851, 0.4052, 0.6533], ["B", 0.0119, 0.6948, 0.5549], ["B", 0.4092, 0.2887, 0.817], ["N", 0.1942, 0.84, 0.491], ["O", 0.1215, 0.2274, 0.9146], ["B", 0.3301, 0.858, 0.5918], ["N", 0.6747, 0.5846, 0.9774], ["B", 0.7352, 0.2012, 0.7217], ["B", 0.0626, 0.413, 0.6694], ["O", 0.8423, 0.5524, 0.7745], ["B", 0.982, 0.8873, 0.9369], ["B", 0.3385, 0.3381, 0.5115], ["B", 0.0313, 0.5441, 0.4591], ["B", 0.9331, 0.1832, 0.76], ["O", 0.7913, 0.2441, 0.53], ["B", 0.6579, 0.0429, 0.7623], ["O", 0.2094, 0.8288, 0.8724], ["O", 0.3269, 0.5707, 0.6384], ["B", 0.9002, 0.0804, 0.9505], ["O", 0.6111, 0.0025, 0.7956], ["B", 0.3873, 0.2674, 0.8888], ["B", 0.2267, 0.9504, 0.4711], ["O", 0.4942, 0.8199, 0.446], ["O", 0.6432, 0.2142, 0.9108], ["B", 0.1506, 0.7833, 0.7024], ["N", 0.3844, 0.9708, 0.9557], ["N", 0.8531, 0.2185, 0.7368], ["O", 0.1397, 0.6464, 0.9016], ["O", 0.5709, 0.2114, 0.9717], ["O", 0.0371, 0.4691, 0.489], ["N", 0.7952, 0.483, 0.9237], ["N", 0.6327, 0.1604, 0.7466], ["O", 0.6548, 0.8787, 0.6475], ["B", 0.664, 0.1395, 0.8827], ["O", 0.7437, 0.9737, 0.743], ["B", 0.5318, 0.2397, 0.7556], ["B", 0.046, 0.2496, 0.8849], ["B", 0.5955, 0.6271, 0.5978], ["O", 0.428, 0.0187, 0.5348], ["B", 0.3687, 0.0947, 0.5107], ["B", 0.6966, 0.5565, 0.9374], ["N", 0.6885, 0.7265, 0.4243], ["O", 0.0836, 0.9393, 0.8113], ["O", 0.1244, 0.6666, 0.695], ["B", 0.0491, 0.2578, 0.5648], ["O", 0.4044, 0.2352, 0.8522], ["O", 0.3015, 0.0418, 0.4826], ["B", 0.7025, 0.2545, 0.4556], ["O", 0.8773, 0.8843, 0.3961], ["O", 0.6792, 0.9206, 0.4597], ["B", 0.7481, 0.1585, 0.6538], ["B", 0.3025, 0.4689, 0.6581], ["O", 0.2154, 0.7745, 0.7987], ["O", 0.4008, 0.837, 0.9018], ["O", 0.0555, 0.3052, 0.53], ["B", 0.3416, 0.4697, 0.7802], ["O", 0.3555, 0.4019, 0.8119], ["N", 0.8173, 0.6763, 0.8314], ["O", 0.9828, 0.3271, 0.8136], ["O", 0.7221, 0.2174, 0.6194], ["O", 0.3125, 0.7763, 0.4132], ["O", 0.2666, 0.632, 0.8472], ["O", 0.5568, 0.061, 0.4254], ["O", 0.6908, 0.3768, 0.467], ["B", 0.7685, 0.9284, 0.6402], ["B", 0.6902, 0.398, 0.428], ["N", 0.9767, 0.1803, 0.9639], ["B", 0.2984, 0.8978, 0.8888], ["B", 0.3639, 0.6606, 0.7477], ["B", 0.3306, 0.4781, 0.923], ["O", 0.0322, 0.7341, 0.8313], ["B", 0.9764, 0.9059, 0.6113], ["O", 0.0738, 0.1815, 0.8532], ["B", 0.8567, 0.6606, 0.7544], ["B", 0.0191, 0.6028, 0.7052], ["O", 0.3208, 0.4236, 0.7452], ["N", 0.4232, 0.1772, 0.9188], ["O", 0.7972, 0.0436, 0.6533], ["B", 0.424, 0.7371, 0.4258], ["B", 0.8269, 0.5598, 0.8125], ["N", 0.9561, 0.9958, 0.9248], ["B", 0.11, 0.8182, 0.8148], ["O", 0.3502, 0.3826, 0.8988], ["N", 0.6902, 0.1395, 0.4755], ["B", 0.8688, 0.4135, 0.9061], ["O", 0.3926, 0.586, 0.9175], ["N", 0.723, 0.2746, 0.4158], ["N", 0.5171, 0.6911, 0.6272], ["O", 0.3808, 0.3775, 0.3997], ["O", 0.7684, 0.8884, 0.8263], ["B", 0.46, 0.0322, 0.5719], ["N", 0.7075, 0.6994, 0.6073], ["O", 0.2869, 0.0202, 0.8949], ["N", 0.4799, 0.6216, 0.4176], ["N", 0.108, 0.7095, 0.5304], ["O", 0.3889, 0.7028, 0.7171], ["B", 0.1114, 0.3804, 0.5044], ["N", 0.5566, 0.5524, 0.5699], ["O", 0.6069, 0.5967, 0.9126], ["O", 0.167, 0.8912, 0.7096], ["O", 0.9339, 0.704, 0.8901], ["O", 0.8147, 0.0483, 0.5318], ["O", 0.0796, 0.9411, 0.6035], ["O", 0.4684, 0.2279, 0.7891], ["B", 0.6295, 0.1744, 0.6003], ["B", 0.8328, 0.8968, 0.7549], ["B", 0.5435, 0.2004, 0.9354], ["O", 0.9587, 0.1724, 0.5719], ["O", 0.2272, 0.3643, 0.4926], ["N", 0.3417, 0.6041, 0.7824], ["O", 0.9876, 0.4985, 0.4256], ["B", 0.1122, 0.7336, 0.4896], ["B", 0.6119, 0.6174, 0.4194], ["B", 0.1126, 0.3334, 0.6266], ["B", 0.9277, 0.7075, 0.8521], ["N", 0.5434, 0.1214, 0.5833], ["N", 0.0134, 0.1324, 0.7864], ["B", 0.2755, 0.6718, 0.8109], ["O", 0.1336, 0.292, 0.5916], ["N", 0.6436, 0.4964, 0.4065], ["O", 0.9511, 0.9378, 0.7581], ["O", 0.8559, 0.3814, 0.9925], ["B", 0.9185, 0.3763, 0.8426], ["O", 0.1657, 0.9769, 0.4379], ["B", 0.2027, 0.8082, 0.5311], ["O", 0.1361, 0.6286, 0.3867], ["N", 0.4059, 0.4308, 0.5271], ["B", 0.1467, 0.0875, 0.421], ["O", 0.8302, 0.4593, 0.8355], ["B", 0.6865, 0.9848, 0.8262], ["B", 0.0185, 0.9984, 0.7848], ["O", 0.7146, 0.2205, 0.6844], ["O", 0.4126, 0.9498, 0.5976], ["O", 0.2267, 0.1849, 0.4184], ["O", 0.0353, 0.0949, 0.4029], ["B", 0.7867, 0.7795, 0.8079], ["B", 0.4297, 0.854, 0.9399], ["B", 0.404, 0.3886, 0.7179], ["N", 0.4992, 0.7499, 0.9528], ["N", 0.6864, 0.0664, 0.8564], ["B", 0.1008, 0.172, 0.9484], ["O", 0.8816, 0.8751, 0.9975], ["O", 0.276, 0.8513, 0.557], ["N", 0.9453, 0.3423, 0.882], ["O", 0.0067, 0.4835, 0.6958], ["B", 0.6241, 0.7678, 0.6312], ["O", 0.5063, 0.3255, 0.7285], ["O", 0.1959, 0.1172, 0.9672], ["O", 0.2469, 0.4751, 0.9521]]}, "structure_after_r2scan": {"lattice_angstrom": [[10.88, 0.0, 0.0], [0.0, 10.88, 0.0], [0.0, 0.0, 35.652]], "sites_fractional": [["Si", 0.9696, 0.9828, 0.3776], ["Si", 0.278, 0.2683, 0.3839], ["Si", 0.0252, 0.5281, 0.3848], ["Si", 0.2386, 0.7258, 0.378], ["Si", 0.5564, 0.0557, 0.3782], ["Si", 0.7068, 0.2117, 0.3721], ["Si", 0.4651, 0.492, 0.3927], ["Si", 0.7712, 0.7762, 0.3852], ["Si", 0.1248, 0.3732, 0.3481], ["Si", 0.3828, 0.1289, 0.345], ["Si", 0.1252, 0.8747, 0.344], ["Si", 0.3804, 0.6112, 0.3413], ["Si", 0.6273, 0.3704, 0.3367], ["Si", 0.8676, 0.1206, 0.3389], ["Si", 0.6291, 0.8793, 0.3456], ["Si", 0.8752, 0.6279, 0.3476], ["Si", 0.0019, 0.2512, 0.3065], ["Si", 0.2523, 0.0022, 0.3068], ["Si", 0.9991, 0.749, 0.306], ["Si", 0.2455, 0.4935, 0.3053], ["Si", 0.4951, 0.2494, 0.3029], ["Si", 0.745, 0.9956, 0.3028], ["Si", 0.503, 0.7502, 0.3068], ["Si", 0.7544, 0.5066, 0.3058], ["Si", 0.125, 0.125, 0.267], ["Si", 0.375, 0.375, 0.267], ["Si", 0.125, 0.625, 0.267], ["Si", 0.375, 0.875, 0.267], ["Si", 0.625, 0.125, 0.267], ["Si", 0.875, 0.375, 0.267], ["Si", 0.625, 0.625, 0.267], ["Si", 0.875, 0.875, 0.267], ["Si", 0.0, 0.0, 0.2289], ["Si", 0.25, 0.25, 0.2289], ["Si", 0.0, 0.5, 0.2289], ["Si", 0.25, 0.75, 0.2289], ["Si", 0.5, 0.0, 0.2289], ["Si", 0.75, 0.25, 0.2289], ["Si", 0.5, 0.5, 0.2289], ["Si", 0.75, 0.75, 0.2289], ["Si", 0.125, 0.375, 0.1907], ["Si", 0.375, 0.125, 0.1907], ["Si", 0.125, 0.875, 0.1907], ["Si", 0.375, 0.625, 0.1907], ["Si", 0.625, 0.375, 0.1907], ["Si", 0.875, 0.125, 0.1907], ["Si", 0.625, 0.875, 0.1907], ["Si", 0.875, 0.625, 0.1907], ["Si", 0.0, 0.25, 0.1526], ["Si", 0.25, 0.0, 0.1526], ["Si", 0.0, 0.75, 0.1526], ["Si", 0.25, 0.5, 0.1526], ["Si", 0.5, 0.25, 0.1526], ["Si", 0.75, 0.0, 0.1526], ["Si", 0.5, 0.75, 0.1526], ["Si", 0.75, 0.5, 0.1526], ["Si", 0.125, 0.125, 0.1144], ["Si", 0.375, 0.375, 0.1144], ["Si", 0.125, 0.625, 0.1144], ["Si", 0.375, 0.875, 0.1144], ["Si", 0.625, 0.125, 0.1144], ["Si", 0.875, 0.375, 0.1144], ["Si", 0.625, 0.625, 0.1144], ["Si", 0.875, 0.875, 0.1144], ["Si", 0.0097, 0.9982, 0.0754], ["Si", 0.2448, 0.25, 0.0758], ["Si", 0.0059, 0.4981, 0.0761], ["Si", 0.2559, 0.7504, 0.0723], ["Si", 0.4998, 0.9941, 0.075], ["Si", 0.7457, 0.252, 0.0804], ["Si", 0.4946, 0.5027, 0.0776], ["Si", 0.7502, 0.7529, 0.076], ["Si", 0.1172, 0.3684, 0.0345], ["Si", 0.3723, 0.123, 0.0394], ["Si", 0.141, 0.8844, 0.0314], ["Si", 0.3819, 0.6182, 0.0334], ["Si", 0.6244, 0.3769, 0.0437], ["Si", 0.8705, 0.1299, 0.0454], ["Si", 0.6216, 0.8682, 0.0343], ["Si", 0.885, 0.6295, 0.0402], ["Si", 0.9432, 0.2759, 0.0034], ["Si", 0.2642, 0.0253, 0.9904], ["Si", 0.9818, 0.7771, 0.0007], ["Si", 0.2738, 0.462, 0.9982], ["Si", 0.4873, 0.2661, 0.0072], ["Si", 0.7729, 0.9915, 0.0063], ["Si", 0.547, 0.7024, 0.9954], ["Si", 0.7546, 0.4989, 0.0089], ["B", 0.6172, 0.8183, 0.4447], ["O", 0.7723, 0.0641, 0.9658], ["N", 0.884, 0.696, 0.5881], ["O", 0.8667, 0.6946, 0.7225], ["B", 0.9934, 0.7004, 0.9162], ["O", 0.2676, 0.7716, 0.6122], ["N", 0.8066, 0.8648, 0.6297], ["O", 0.3885, 0.3667, 0.9918], ["B", 0.9917, 0.2327, 0.8162], ["B", 0.7512, 0.1257, 0.5097], ["B", 0.787, 0.7431, 0.6099], ["N", 0.0007, 0.7705, 0.9512], ["B", 0.4722, 0.646, 0.9273], ["O", 0.9415, 0.3619, 0.6399], ["B", 0.1648, 0.6922, 0.8754], ["O", 0.3371, 0.2095, 0.5276], ["N", 0.7608, 0.8044, 0.7708], ["B", 0.6389, 0.0344, 0.4529], ["O", 0.0311, 0.6679, 0.4665], ["B", 0.4809, 0.4683, 0.554], ["B", 0.3392, 0.0621, 0.9216], ["O", 0.3366, 0.4365, 0.6808], ["B", 0.8659, 0.1351, 0.5457], ["B", 0.3395, 0.6778, 0.6263], ["N", 0.1264, 0.4225, 0.6556], ["B", 0.9662, 0.7075, 0.5631], ["B", 0.3495, 0.296, 0.8156], ["N", 0.1448, 0.8526, 0.4952], ["O", 0.1022, 0.2299, 0.9114], ["B", 0.2921, 0.8644, 0.5881], ["N", 0.6601, 0.5911, 0.9796], ["B", 0.6925, 0.2324, 0.7197], ["B", 0.9981, 0.4472, 0.6638], ["O", 0.8079, 0.5865, 0.7785], ["B", 0.9719, 0.889, 0.9389], ["B", 0.3238, 0.3319, 0.5185], ["B", 0.0144, 0.5426, 0.4625], ["B", 0.8927, 0.2097, 0.7564], ["O", 0.785, 0.2252, 0.5322], ["B", 0.624, 0.0866, 0.7659], ["O", 0.1882, 0.8163, 0.8781], ["O", 0.2715, 0.5739, 0.6334], ["B", 0.8897, 0.087, 0.9514], ["O", 0.5933, 0.0621, 0.8023], ["B", 0.3523, 0.2727, 0.8876], ["B", 0.1809, 0.9607, 0.4757], ["O", 0.4922, 0.8175, 0.4491], ["O", 0.6016, 0.257, 0.9083], ["B", 0.0849, 0.8215, 0.698], ["N", 0.3632, 0.974, 0.9545], ["N", 0.8129, 0.2482, 0.7336], ["O", 0.0901, 0.6366, 0.9013], ["O", 0.5459, 0.2051, 0.9692], ["O", 0.0258, 0.4642, 0.4914], ["N", 0.7766, 0.4902, 0.9261], ["N", 0.5941, 0.1983, 0.747], ["O", 0.5899, 0.8815, 0.649], ["B", 0.6511, 0.1914, 0.8816], ["O", 0.6944, 0.0039, 0.746], ["B", 0.49, 0.2725, 0.7554], ["B", 0.0227, 0.2607, 0.8828], ["B", 0.5644, 0.6157, 0.6056], ["O", 0.3951, 0.0011, 0.5251], ["B", 0.3168, 0.0934, 0.5153], ["B", 0.6742, 0.5578, 0.9396], ["N", 0.6812, 0.7216, 0.4232], ["O", 0.0469, 0.9619, 0.8063], ["O", 0.0418, 0.7167, 0.6843], ["B", 0.0374, 0.2482, 0.5666], ["O", 0.3561, 0.2426, 0.8508], ["O", 0.2184, 0.0666, 0.4931], ["B", 0.6999, 0.2511, 0.4558], ["O", 0.8756, 0.8815, 0.3972], ["O", 0.6805, 0.9172, 0.4581], ["B", 0.6795, 0.1658, 0.6541], ["B", 0.2468, 0.4808, 0.6572], ["O", 0.1551, 0.7769, 0.7998], ["O", 0.3896, 0.8389, 0.9014], ["O", 0.0473, 0.3002, 0.5324], ["B", 0.2551, 0.4557, 0.7772], ["O", 0.2651, 0.3883, 0.8095], ["N", 0.7752, 0.7132, 0.8345], ["O", 0.9465, 0.3508, 0.8131], ["O", 0.6454, 0.207, 0.6183], ["O", 0.3105, 0.776, 0.4153], ["O", 0.2051, 0.624, 0.8457], ["O", 0.5541, 0.057, 0.4246], ["O", 0.6845, 0.3742, 0.4668], ["B", 0.7047, 0.9327, 0.6457], ["B", 0.6811, 0.392, 0.4278], ["N", 0.9633, 0.1915, 0.963], ["B", 0.2805, 0.8901, 0.8896], ["B", 0.2663, 0.6474, 0.7446], ["B", 0.3063, 0.4836, 0.9235], ["O", 0.9842, 0.7842, 0.8401], ["B", 0.9258, 0.9106, 0.6302], ["O", 0.0409, 0.1977, 0.8498], ["B", 0.8104, 0.6917, 0.7564], ["B", 0.948, 0.6433, 0.698], ["O", 0.2518, 0.4071, 0.7421], ["N", 0.3934, 0.1816, 0.9168], ["O", 0.7238, 0.05, 0.6585], ["B", 0.4189, 0.7361, 0.43], ["B", 0.7979, 0.5969, 0.8167], ["N", 0.9514, 0.9995, 0.9284], ["B", 0.0603, 0.8419, 0.8153], ["O", 0.3265, 0.3903, 0.899], ["N", 0.6874, 0.1353, 0.4746], ["B", 0.8529, 0.4243, 0.908], ["O", 0.3608, 0.5962, 0.918], ["N", 0.7232, 0.2718, 0.4159], ["N", 0.4704, 0.6835, 0.6286], ["O", 0.3775, 0.3717, 0.4008], ["O", 0.7449, 0.9288, 0.8284], ["B", 0.4538, 0.9973, 0.5596], ["N", 0.6687, 0.6949, 0.6166], ["O", 0.2661, 0.0138, 0.8935], ["N", 0.471, 0.6176, 0.4235], ["N", 0.0544, 0.7314, 0.5362], ["O", 0.2929, 0.6894, 0.7142], ["B", 0.1013, 0.3787, 0.5078], ["N", 0.5456, 0.5282, 0.5787], ["O", 0.5764, 0.5863, 0.9163], ["O", 0.1216, 0.9121, 0.7146], ["O", 0.8896, 0.7186, 0.8953], ["O", 0.8247, 0.0323, 0.5253], ["O", 0.0318, 0.9458, 0.6323], ["O", 0.4283, 0.2557, 0.789], ["B", 0.6018, 0.1363, 0.592], ["B", 0.7864, 0.9269, 0.7555], ["B", 0.5108, 0.2125, 0.9331], ["O", 0.9598, 0.1483, 0.5698], ["O", 0.2209, 0.374, 0.4983], ["N", 0.2447, 0.5894, 0.7791], ["O", 0.9806, 0.4969, 0.4275], ["B", 0.0684, 0.7415, 0.4952], ["B", 0.604, 0.6129, 0.4205], ["B", 0.0637, 0.3473, 0.6278], ["B", 0.8808, 0.7417, 0.8578], ["N", 0.5622, 0.0637, 0.5666], ["N", 0.9727, 0.1578, 0.7834], ["B", 0.202, 0.6649, 0.8097], ["O", 0.1039, 0.2913, 0.5964], ["N", 0.6266, 0.4883, 0.4061], ["O", 0.9054, 0.9671, 0.7551], ["O", 0.8486, 0.3892, 0.9938], ["B", 0.8985, 0.4049, 0.844], ["O", 0.1641, 0.9746, 0.4376], ["B", 0.1405, 0.8372, 0.5361], ["O", 0.1365, 0.6264, 0.3912], ["N", 0.4133, 0.4162, 0.5282], ["B", 0.1431, 0.0854, 0.4208], ["O", 0.823, 0.5024, 0.8411], ["B", 0.6798, 0.0369, 0.8294], ["B", 0.9786, 0.0238, 0.7809], ["O", 0.6659, 0.2452, 0.6823], ["O", 0.4029, 0.9228, 0.587], ["O", 0.2245, 0.1814, 0.418], ["O", 0.0303, 0.0929, 0.4035], ["B", 0.7504, 0.8168, 0.8106], ["B", 0.4123, 0.857, 0.9397], ["B", 0.3477, 0.4, 0.7165], ["N", 0.4785, 0.752, 0.954], ["N", 0.7052, 0.1229, 0.858], ["B", 0.085, 0.1791, 0.9461], ["O", 0.8734, 0.8808, 0.0013], ["O", 0.2015, 0.8976, 0.5626], ["N", 0.9278, 0.3593, 0.8823], ["O", 0.9361, 0.5263, 0.6864], ["B", 0.5722, 0.7667, 0.6341], ["O", 0.4589, 0.3589, 0.729], ["O", 0.1809, 0.1271, 0.9662], ["O", 0.2286, 0.4753, 0.9543]]}, "definitions": "The barrier for holes is the channel's valence edge less the insulator's, and that for electrons is the insulator's conduction edge less the channel's. By our own rule, the glass's valence edge passes over one filled level for every 20 anions, which in oxides usually puts it 0.2 to 0.7 eV under the highest, and with nitrogen can put it further. Its conduction edge passes over up to as many empty levels that are spread over fewer than ten atoms.", "run_times": ["r²SCAN and HSE06 on the channel's crystal in our DFT code (8 atoms): 26 s on 16 vCPUs (Intel Xeon).", "melt, quench and vibrations of the glass with PET-MAD, 6 runs (136 atoms): 3,403 to 3,578 s each on 4 vCPUs (AMD EPYC).", "r²SCAN relaxation of the glass in our DFT code, 6 runs (136 atoms): 225 to 454 s each on 16 vCPUs (AMD EPYC).", "levels of the glass in our DFT code, once with HSE06 and twice with dielectric-dependent PBE0, 6 runs (136 atoms): 219 to 426 s each on 16 vCPUs (AMD EPYC, Intel Xeon).", "melt and quench of the insulator on the channel with PET-MAD, 10 runs (261 atoms): 1,593 to 4,394 s each on 16 vCPUs (AMD EPYC).", "r²SCAN relaxation of the stack in our DFT code, 10 runs (261 atoms): 129 to 452 s each on 16 vCPUs (AMD EPYC, Intel Xeon)."]}